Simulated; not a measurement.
{"formula": "Mg3Fe4V6O24", "space_group": "P-1", "property": "altermagnetism and spin splitting", "method": {"name": "r²SCAN+U (U = 2.5 eV on Fe and 1 eV on V)", "program": "dft", "known_error": "Its classing of a given order agreed with a second analysis for all 137 antiferromagnets in our tests, so it is as sure as the calculated order and structure."}, "notes": ["The remaining notes are on the crystal's structure and ground state.", "In our tests on oxides, the gap in r²SCAN with a U missed measured ones by 0.5 eV on average, and was about as often too wide as too narrow.", "r²SCAN+U can choose the wrong magnetic order, or give one to a crystal that really has none."], "structure": {"cell": {"a": 6.657, "b": 8.053, "c": 9.738, "alpha": 105.12, "beta": 106.13, "gamma": 101.99}, "sites": [["Mg", "1a", 0, 0, 0], ["Mg", "2i", 0.2784, 0.7967, 0.2902], ["Fe", "2i", 0.0495, 0.7133, 0.5168], ["Fe", "2i", 0.3804, 0.4552, 0.1107], ["V", "2i", 0.0997, 0.5916, 0.8322], ["V", "2i", 0.225, 0.1559, 0.7739], ["V", "2i", 0.3953, 0.2271, 0.3707], ["O", "2i", 0.0123, 0.2142, 0.6666], ["O", "2i", 0.0692, 0.5518, 0.6421], ["O", "2i", 0.1194, 0.8017, 0.9141], ["O", "2i", 0.1313, 0.5357, 0.1527], ["O", "2i", 0.1866, 0.9384, 0.6922], ["O", "2i", 0.219, 0.1997, 0.9583], ["O", "2i", 0.2325, 0.2796, 0.4689], ["O", "2i", 0.2584, 0.0184, 0.2349], ["O", "2i", 0.332, 0.5361, 0.9225], ["O", "2i", 0.3589, 0.7692, 0.4995], ["O", "2i", 0.4425, 0.3753, 0.2789], ["O", "2i", 0.473, 0.2684, 0.7719]], "relaxed_in": "r²SCAN+U (U = 2.5 eV on Fe and 1 eV on V)", "starting_structure": "a calculated one from the Materials Project"}, "values": {"is_altermagnet": false, "largest_spin_moment_within_a_sphere_μB": 3.96}, "ground_state": {"method": "r²SCAN+U", "program": "dft", "energy_above_hull_meV_per_atom": 2, "magnetic_order": "antiferromagnetic"}, "notes_on_the_results": {"notes": ["In the calculated order, spins are opposed in all of the Fe2–Fe2 pairs at 3.15 Å and in all of the Fe1–Fe1 pairs at 3.27 Å. An element's sites are numbered as they come in the structure. The real crystal's pattern can be another.", "It isn't an altermagnet, since an inversion takes one spin's atoms to the other's, which makes the two spins' bands the same at every k-point. None of the orders that were searched is one."]}}